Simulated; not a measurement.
{"formula": "SrPdSn3", "space_group": "I4mm", "property": "plasma frequency and Fermi velocity", "method": {"name": "r²SCAN", "program": "The DFT code and BoltzTraP2 26.3.1", "known_error": "In our tests on 28 metals, its plasma frequencies missed the measured ones by 13% in the median and were mostly too high, most of all in the magnets Fe and FeSn, at 1.7 and 2.6 times the measured."}, "notes": ["BoltzTraP2 interpolated the bands from 957 irreducible k-points. The sums over the Fermi surface are at 300 K, without spin–orbit coupling. The plasma frequency is Drude's, unscreened. All electrons are taken to have one mean free path λ, which isn't calculated. Correlations that make electrons heavier are left out."], "values": {"plasma_frequency_eV": 4.51, "rms_fermi_velocity_1e5_m_per_s": 7.65, "resistivity_times_mean_free_path_1e-16_ohm_m2": 20.0, "lowest_plasma_frequency_eV": 3.86, "highest_plasma_frequency_eV": 4.8, "resistivity_times_mean_free_path_along_best_axis_1e-16_ohm_m2": 18.3, "resistivity_times_mean_free_path_along_worst_axis_1e-16_ohm_m2": 24.4}, "structure": {"cell": {"a": 4.831, "c": 11.287}, "sites": [["Sr", "2a", 0, 0, 0], ["Pd", "2a", 0, 0, 0.3533], ["Sn", "2a", 0, 0, 0.5847], ["Sn", "4b", 0, 0.5, 0.2497]], "relaxed_in": "r²SCAN", "starting_structure": "a measured one from the Crystallography Open Database"}, "ground_state": {"method": "r²SCAN", "program": "dft", "energy_above_hull_meV_per_atom": 0, "magnetic_order": "none"}, "notes_on_the_results": {"notes": ["The plasma frequency is 4.80 eV in the ab plane and 3.86 along c, with a root mean square of 4.51.", "The resistivity times λ is 18.3 × 10⁻¹⁶ Ω m² in the ab plane and 24.4 along c, with a harmonic mean of 20.0."]}, "run_times": {"this_property": ["r²SCAN single point with band energies, 5 runs (5 atoms, 400 k-points): from 21 s (bands at 65 k-points) to 32 s (bands at 320 k-points) on 4 vCPUs, summing to 2.4 min.", "r²SCAN single point with band energies, 2 runs (5 atoms, 400 k-points): 11 s (bands at 387 k-points) and 22 s (bands at 957 k-points) on 16 vCPUs (AMD EPYC).", "BoltzTraP2, band interpolation and Boltzmann transport, 4 runs (5 atoms): from 7 s (3 bands, 65 irreducible k-points) to 14 s (4 bands, 957 irreducible k-points) on 4 vCPUs (AMD EPYC), summing to 36 s.", "Together these used 21 vCPU-minutes."]}}